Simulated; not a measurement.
{"step": "Ir(C2H5)Cl2* → Ir(C2H4)Cl2* + H*", "face": "Ir(111)", "about": "Part of a network of reactions for the thermal atomic layer deposition of Ir on itself. The slab was cut from the crystal at rev-vdW-DF2's lattice (a = 3.859 Å), and is 11.1 Å thick, with its lowest 67% of atoms held. In rev-vdW-DF2's tests of this slab with Cl, CO and an adatom, a finer k-mesh than the energies' moved an energy of adsorption by up to 0.02 eV (1.0%), a wider cell (where the site was the same) by 0.05 eV (2.3%), and more held layers by 0.06 eV (2.9%), where the percentages are of those energies' mean size.", "method": "Plane-wave PAW DFT in our DFT code. rev-vdW-DF2 made the structures and vibrations, from starts that learned potentials proposed, and r²SCAN+rVV10, optB88-vdW and RPBE are single points on those structures. optB88-vdW is close kin to rev-vdW-DF2, so their agreement shows little, and RPBE has no dispersion, so it binds large fragments too weakly. A star marks what is adsorbed. Each fragment is alone in its cell on a clean face, where a film that grows is crowded and rough. Energies are electronic, with no zero-point energy unless they say so. The slab is Ir96, with its lowest 64 atoms held, in a cell of 1.03 nm² by 30 Å, with a dipole correction. Its k-mesh is 2×2 shifted for structures and 3×3 shifted for energies, which are extrapolated from a Gaussian smearing of 0.2 eV. Each energy had a search for lower electronic states. rev-vdW-DF2's also tested for a magnet, and the other methods have spin only where it found one. Wavenumbers are with the slab held still, so by the reduced mass the stretch of a bond to one of its atoms is too low, by up to about half where that atom is much the lighter. Reactants and products are each at their lowest found, and apart, from runs that aren't among those timed here. Atoms count as bonded within 1.22 times the sum of their covalent radii plus 0.1 Å, and hollows of different stacking aren't told apart.", "search": "The learned potential PET-MAD began 18 scans and 40 guesses with the bonds half made, and refined the lowest, which it also tried at 24 other places. Another learned potential climbed from 32 copies of the lowest tops. DFT tried 3 of the lowest paths, and a lower one may exist. Moves between sites and conformers are taken to be faster than the step. One calculator jumped between all these structures, which is the likely cause of any warning on its trajectory's energy.", "known_errors": ["Against 15 barriers of small molecules on Ru, Rh, Ir and NiAl, derived from measurements (three are those of functionals that match molecular beams, one of them RPBE), the mean absolute error was 0.41 eV (46% of the mean size) in rev-vdW-DF2, 0.50 (55%) in r²SCAN+rVV10, 0.35 (39%) in optB88-vdW and 0.16 (18%) in RPBE. On average rev-vdW-DF2 put the 7 from the gas 0.56 eV (77%) too low, the 5 splittings on the surface 0.29 eV (31%) too low and the 3 recombinations 0.28 eV (22%) too high. In rev-vdW-DF2, 29 differences between them of over 0.2 eV (0.87 on average) were 58% off, and 86% had the right sign. So rev-vdW-DF2 missed our pass mark (0.2 eV and 25%, with differences under 50% off and 85% right in sign). RPBE met it. Trends between faces are barely tested. No measured case had a halogen, a precursor or a large ligand, or was on Mo or a silicide.", "In all 26 whole reactions that were checked against tabulated enthalpies (of metal halides, carbonyls and RuO₄), all four methods put the way from the gaseous precursor to the film too far uphill, by a mean 1.6 to 1.9 eV a molecule (47% to 57% of the mean size). Their spread doesn't show this error, and how it's shared among the steps is unknown.", "A random 162 steps were searched again on PET-MAD alone, about three times as hard and from another seed. In rev-vdW-DF2 its top was over 0.1 eV lower (about 14% of a typical barrier) in 24, and that much higher in 11. Only 10 of the lower ones were converged saddles that lead to the products, and those were at most 0.5 eV lower.", "As a test of the program alone, VASP made r²SCAN+rVV10 single points on the same structures for 1099 steps of smaller fragments without spin. Its barriers differed from our DFT code's by a mean 0.004 eV (0.6% of their mean size), and by at most 0.03."], "outcome": "The top is a saddle that was converged on DFT's forces, with a negative curvature along its mode. DFT relaxations from its two sides gave the structures before and after it. Those could stop at 0.05 eV/Å, so either may be a shelf and no true minimum.", "top_above_the_reactants_eV": {"rev-vdW-DF2": 0.04, "r²SCAN+rVV10": 0.03, "optB88-vdW": 0.08, "RPBE": 0.19, "range": "0.16 eV, of values near zero (0.05 eV without RPBE)"}, "reaction_energy_eV": {"rev-vdW-DF2": -0.3, "r²SCAN+rVV10": -0.39, "optB88-vdW": -0.29, "RPBE": -0.11, "range": "0.28 eV, 103% of their mean size (0.10 eV without RPBE)", "signs": "agree"}, "rates": {"about": "By transition-state theory, at kT/h over the highest in free energy of the top and the two sides, with no tunnelling, diffusion or count of equivalent paths. Where two fragments meet, a constant is per site, and is to be multiplied by both coverages. The adsorbate's atoms vibrate harmonically on a rigid slab, with imaginary modes and those under 50 cm⁻¹ raised to that, which understates the entropy of what is loosely bound.", "°C": [200, 300, 400], "forward": {"rev-vdW-DF2_zero_point_change_to_the_top_eV": -0.12, "rev-vdW-DF2_prefactor_over_the_top_at_300_°C_per_s": "2.6e+12", "log10_rate_constant_per_s": {"rev-vdW-DF2": [13.0, 13.1, 13.1], "r²SCAN+rVV10": [13.0, 13.1, 13.1], "optB88-vdW": [12.9, 12.8, 12.8], "RPBE": [11.7, 11.9, 12.0], "range": [1.3, 1.2, 1.1], "range_without_RPBE": [0.1, 0.3, 0.3]}}, "backward": {"rev-vdW-DF2_zero_point_change_to_the_top_eV": -0.02, "rev-vdW-DF2_prefactor_over_the_top_at_300_°C_per_s": "7.3e+12", "log10_rate_constant_per_s": {"rev-vdW-DF2": [9.2, 10.0, 10.5], "r²SCAN+rVV10": [8.2, 9.2, 9.9], "optB88-vdW": [9.2, 9.8, 10.3], "RPBE": [9.9, 10.4, 10.8], "range": [1.7, 1.2, 0.9], "range_without_RPBE": [1.0, 0.8, 0.6]}}}, "in_rev-vdW-DF2": {"apart": {"Ir(C2H5)Cl2*": "Ir to 3 Ir; Cl to 1 Ir (×2)", "Ir(C2H4)Cl2*": "Ir to 2 Ir; Cl to 1 Ir (×2)", "H*": "H to 1 Ir"}, "along_the_path": {"before": {"eV_against_the_top_on_the_structures_mesh": -0.08, "parting_C5–H6_Å": 1.18, "bonded": "Ir to 3 Ir; Cl to 1 Ir (×2)"}, "top": {"eV_against_the_top_on_the_structures_mesh": 0.0, "parting_C5–H6_Å": 1.34, "bonded": "Ir to 3 Ir; Cl to 1 Ir (×2)"}, "after": {"eV_against_the_top_on_the_structures_mesh": -0.5, "parting_C5–H6_Å": 2.3, "bonded": "Ir to 3 Ir; H to 1 Ir; Cl to 1 Ir (×2)"}}, "at_the_top": {"bonds_to_the_slab_Å": {"Ir1–Ir(s)": [2.57, 2.61, 2.68], "Cl9–Ir(s)": [2.4], "Cl10–Ir(s)": [2.44]}, "own_bonds_Å": {"Ir1–C2": 2.11, "Ir1–C5": 2.3, "C2–C5": 1.45, "Ir1–H6": 1.73, "C5–H6": 1.34, "Ir1–Cl9": 2.69, "Ir1–Cl10": 2.44}, "bader_charge_e": -0.27, "bader_charges_e": {"Ir1": 0.38, "C2": -0.1, "C5": -0.07, "Cl9": -0.39, "Cl10": -0.35}, "work_function_eV": {"clean": 5.75, "with_it": 4.87}, "d_band_centre_of_the_bonded_atoms_when_clean_eV": -2.13, "largest_move_of_a_slab_atom_Å": 0.11, "wavenumbers_cm-1": "160i 65 72 85 88 105 119 137 142 201 223 227 232 390 411 687 764 833 997 1030 1094 1206 1240 1408 1444 1737 2995 3020 3077 3102", "structure_Å": "Ir1 0.00 0.00 2.08; C2 0.08 0.42 4.15; H3 1.11 0.54 4.49; H4 -0.51 -0.31 4.72; C5 -0.62 1.58 3.63; H6 -0.84 1.50 2.30; H7 -1.69 1.67 3.87; H8 -0.08 2.53 3.60; Cl9 -2.31 -1.33 2.46; Cl10 2.01 -1.33 2.43; Ir(s) -1.44 0.95 0.02; Ir(s) -0.08 -1.46 -0.03; Ir(s) 1.30 0.97 0.05; Ir(s) -2.80 -1.44 0.11; Ir(s) 2.66 -1.44 0.08"}}, "notes": ["Past the top further bonds part, to give IrH(C2H4)Cl* + Cl*, so the path doesn't end at the equation's products, and any backward rate follows only from detailed balance."], "run_times": ["a search for a fragment's poses with the learned potential PET-MAD (106 atoms): 1,029 s on 16 vCPUs (AMD EPYC).", "a search for a step's saddles with the learned potential PET-MAD (106 atoms): 937 s on 16 vCPUs (AMD EPYC).", "rev-vdW-DF2 search for a saddle and its ends in our DFT code, with the learned potential PET-MAD choosing the steps, 2 runs (106 atoms): 1,458 to 1,523 s each on 16 vCPUs (AMD EPYC, Intel Xeon).", "rev-vdW-DF2 relaxation of a slab in our DFT code (96 atoms): 58 s on 16 vCPUs (AMD EPYC).", "rev-vdW-DF2 single point on a slab in our DFT code, with a search for lower electronic states, 3 runs (96 to 106 atoms): 37 to 754 s each on 16 vCPUs (AMD EPYC, Intel Xeon).", "r²SCAN+rVV10 single point on a slab in our DFT code, with a search for lower electronic states, 2 runs (96 to 106 atoms): 276 to 1,003 s each on 16 vCPUs (AMD EPYC, Intel Xeon).", "optB88-vdW single point on a slab in our DFT code, with a search for lower electronic states, 2 runs (96 to 106 atoms): 70 to 189 s each on 16 vCPUs (AMD EPYC, Intel Xeon).", "RPBE single point on a slab in our DFT code, with a search for lower electronic states, 2 runs (96 to 106 atoms): 52 to 99 s each on 16 vCPUs (AMD EPYC).", "searches for saddles and their ends with a learned potential, and not DFT (106 atoms): 14 s on one shared H100.", "rev-vdW-DF2 force constants of an adsorbate by finite differences in our DFT code, 2 runs (106 atoms): 771 to 2,510 s each on 16 vCPUs (AMD EPYC, Intel Xeon)."]}